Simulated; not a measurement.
{"formula": "Ca6NbO8", "space_group": "Fm-3m", "property": "a calculation that gave no result", "of": {"calculation": "the phonons' Boltzmann equation", "settings": {"functional": "r2SCAN", "temperature": 300, "grain": 100}}, "method": {"name": "the phonons' Boltzmann equation, for the crystal as relaxed in r²SCAN", "program": "dft"}, "notes": ["Those differ slightly, which adds to the error of any difference between the runs, and can by itself fail a check.", "The remaining notes are on the crystal's structure and ground state.", "r²SCAN can choose the wrong magnetic order, or give one to a crystal that really has none."], "caution": "The crystal's structure or ground state is in some doubt; see the notes after the results.", "structure": {"cell": {"a": 9.494}, "sites": [["Ca", "24d", 0, 0.25, 0.25], ["Nb", "4a", 0, 0, 0], ["O", "8c", 0.25, 0.25, 0.25], ["O", "24e", 0.2199, 0, 0]], "relaxed_in": "r²SCAN", "starting_structure": "a calculated one from the Alexandria database"}, "ground_state": {"method": "r²SCAN", "program": "dft", "energy_above_hull_meV_per_atom": 53, "magnetic_order": "antiferromagnetic"}, "notes_on_the_results": {"notes": ["The conductivity isn't settled, since in 2 of the 10 pairs of displaced supercells the electrons settled with other magnetic moments than the crystal's at rest.", "The remaining notes are on the crystal's structure and ground state.", "In its magnetic order, a distortion strains the crystal by up to 0.6% and shifts atoms by up to 0.06 Å, which is averaged out in the structure that is given.", "Without a U, the gap in r²SCAN of a compound with moments on an open d shell can be several times too narrow."]}, "run_times": {"this_calculation": ["Drawing of randomly displaced supercells: 1 s on 4 vCPUs (AMD EPYC).", "r²SCAN single point, 23 runs (spin-polarised): from 3.5 min (90 atoms, 18 k-points) to 22 min (150 atoms, 16 k-points) on 16 vCPUs (AMD EPYC), summing to 3.8 h.", "r²SCAN single point (150 atoms, 12 k-points, spin-polarised): 1.8 h on 16 vCPUs (AMD EPYC).", "Together these used 91 vCPU-hours."]}}